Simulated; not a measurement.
{"formula": "YMg4", "space_group": "I4/m", "property": "orbital make-up of the electronic states", "method": {"name": "r²SCAN, with Löwdin's projections of the states", "program": "our DFT code", "known_error": "In our tests on 61 crystals, our DFT code and VASP agreed within 0.05 eV on a centre and 1 point on a share nine times in ten, but another choice of orbitals often changes a share by 10 to 60% of itself, and typically moves a centre by 0.1 eV, or by 0.3 for an early metal's d and 0.7 for a metal's p."}, "notes": ["Our DFT code projects the states on free atoms' orbitals, made orthogonal by Löwdin's method, and our own script averages over energy, so counts and shares are approximate.", "A shell's centre is the mean energy of the middle 80% of its filled states, over all its element's atoms, and its marks are the means around their 10% and 90% points. Its count includes its share of the bonds, so a formally empty shell has one too.", "Energies are from the Fermi level, and states are counted down to −17 eV. A shell may have gaps between its marks, so its centre is a mean and needn't be a level. Weight in a distant band can pull a mark far out, and the centre too.", "Densities of states are of both spins, and are converged to about 5%, except beside narrow peaks and in dips. Those at the Fermi level are averaged over about 0.1 eV, so beside a steep edge they take in its tail.", "The d shell of Y is wide enough to take in part of the neighbours' states, so its weight in the filled states and at the Fermi level can be too high."], "caution": "Some of these results are doubtful; see the notes after them.", "values": {"filled_shells": {"Y 4d": {"electrons_per_atom": 3.0, "centre_eV": -1.34, "lower_mark_eV": -3.3, "upper_mark_eV": -0.2}}, "states_at_the_fermi_level_per_eV_per_atom": 0.54, "mean_states_per_eV_per_atom_in_ranges_from_the_fermi_level": {"−1.5 to 0 eV": 0.53, "−0.3 to 0 eV": 0.49, "0 to 0.3 eV": 0.61, "0 to 1.5 eV": 0.63}, "shares_at_the_fermi_level_percent": {"Y 4d": 55, "the rest": 45}, "states_at_the_fermi_level_per_eV_per_atom_of_its_element": {"Y 4d": 1.51}}, "structure": {"cell": {"a": 7.026, "c": 4.99}, "sites": [["Y", "2a", 0, 0, 0], ["Mg", "8h", 0.1981, 0.432, 0]], "relaxed_in": "r²SCAN", "starting_structure": "a calculated one from the Alexandria database"}, "ground_state": {"method": "r²SCAN", "program": "our DFT code", "energy_above_hull_meV_per_atom": 69, "magnetic_order": "none"}, "notes_on_the_results": {"notes": ["Within 1.5 eV of the Fermi level the density of states, per eV and atom and averaged over about 0.1 eV, is highest (0.68) at +0.75 eV. Within 1.5 eV of the Fermi level it is lowest (0.40) at −1.25 eV.", "The rest of the states lies in shells that aren't named, such as most elements' outer s, or in no orbital, as between the atoms. At the Fermi level it is so large that the named shells are a poor description. Most metals' empty p shells aren't projected on, so their neighbours' counts and shares take in part of that weight."]}, "run_times": {"this_property": ["Our DFT code, r²SCAN single point with density of states (5 atoms, 9×9×9 k-mesh, 16×16×16 k-mesh for the density of states): 10 s on 16 vCPUs (AMD EPYC)."]}}